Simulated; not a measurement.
{"formula": "Ag3SbS3", "space_group": "R3c", "property": "Bader charges", "method": {"name": "r²SCAN, with Bader's analysis of the density", "program": "our DFT code", "known_error": "In our tests on over 100 crystals, our DFT code's and VASP's mean charges of an element differed by 0.01 e in the median, and by about 0.3 e at most, in perchlorates, where our DFT code's match a calculation with all the electrons."}, "notes": ["A Bader charge is not an oxidation state: in a salt it's usually smaller, and in an alloy it also counts how the atoms share the space.", "Our own script averages the atoms' charges, and gives any maximum of the density on a bond between two like atoms of a non-metal or metalloid to those atoms.", "The values leave out spin–orbit coupling.", "The remaining notes are on the crystal's structure and ground state.", "A real form can lie above another if it is made at high pressure or temperature. DFT can also misrank two forms, as r²SCAN puts rutile above anatase, and hcp Co above bcc.", "r²SCAN puts Cu's and Ag's filled d levels too high, so such a compound's gap is typically 0.6 to 1.1 eV too narrow, and can close."], "caution": "The crystal's structure or ground state is in some doubt; see the notes after the results.", "structure": {"cell": {"a": 10.931, "c": 9.261}, "sites": [["Ag", "18b", 0.0415, 0.4139, 0], ["Sb", "6a", 0, 0, 0.1333], ["S", "18b", 0.2135, 0.441, 0.6656]], "relaxed_in": "r²SCAN", "starting_structure": "a measured one from the Crystallography Open Database"}, "values": {"mean_charges_e": {"Ag": 0.4, "Sb": 1.14, "S": -0.78}, "mean_basin_volumes_Å3": {"Ag": 21.2, "Sb": 24.6, "S": 23.9}}, "ground_state": {"method": "r²SCAN", "program": "our DFT code", "energy_above_hull_meV_per_atom": 9, "magnetic_order": "none"}, "notes_on_the_results": {"notes": ["The remaining notes are on the crystal's structure and ground state.", "Its cell's c ends 6% longer than in the measured structure from which it began, which is beyond the usual error.", "The crystal lies 9 meV per atom above another structure of this formula, a measured one (COD 9009268) in space group P2_1/c."]}, "run_times": {"this_property": ["Our DFT code, r²SCAN single point with Bader charges (14 atoms, 144 k-points): 17 s on 4 vCPUs (AMD EPYC)."]}}